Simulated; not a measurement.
{"formula": "Ca6PdAg5", "space_group": "Cmmm", "property": "optical response and colour of a metal", "method": {"name": "r²SCAN", "program": "dft", "known_error": "In our tests on 21 metals, its reflectance near 633 nm missed the measured one by 4 percentage points in the median, but by 19 to 28 in copper, TiN and AuAl₂, and in an earlier test by 38 in VN."}, "notes": ["The spectrum is that of independent particles, without local fields or spin–orbit coupling. The free electrons' damping isn't calculated, but taken as 0.1 eV. The transitions between bands are smeared by 0.1 eV, and their lifetimes, which would smooth peaks and dips, are left out.", "A reflectance is a flat surface's at normal incidence, and the colour is that of its mirror reflection in daylight. They and ε are means over polarisations. The film is free-standing and has that mean ε, and the sunlight is AM1.5G. The sphere is far smaller than the wavelength, and a value for a range is a mean over photon energy.", "r²SCAN puts the filled d bands of Ag too high, so any transitions from them begin too low, in a true metal by some tenths of an eV.", "The lowest plasmon is taken as the first energy at which ε₁ rises through zero with an ε₂ under 2, or under 5 if that zero is sharp. The strongest peak of energy loss can lie far higher. Over 8 eV ε₁ often grazes zero, so the plasmon can be many eV wide, and another zero could have counted. Its energy hasn't been tested against measurement."], "values": {"unscreened_plasma_energy_of_free_electrons_eV": 5.86, "least_unscreened_plasma_energy_over_polarisations_eV": 5.81, "polarisation_of_plasmon_and_onset": "none, as they are those of the mean ε", "lowest_plasmon_eV": 10.29, "interband_onset_eV": null, "reflectance_percent": {"450 nm": 49, "550 nm": 71, "633 nm": 75, "650 nm": 75}, "permittivity_at_633_nm": {"ε1": -11, "ε2": 7.3}, "interband_ε2": {"0.5 eV": 6.8, "0.75 eV": 5.1, "1 eV": 7.4, "1.25 eV": 10, "1.5 eV": 15, "2 eV": 6.4, "3 eV": 4.2, "5 eV": 3.1}, "plasmonic_quality_−ε1/ε2_at_633_nm": 1.5, "colour_CIELAB": {"L*": 87, "a*": -3, "b*": 17, "C*": 18}, "sunlight_absorbed_by_an_opaque_piece_percent": 29, "daylight_through_a_10_nm_film_percent": 52, "width_of_hyperbolic_range_eV": 0.0, "absorption_of_a_small_sphere_in_water_um2_per_um3": {"400 to 700 nm": 47, "700 to 1350 nm": 6.2}, "mean_interband_ε2_from_800_to_2500_nm": 8.5}, "structure": {"cell": {"a": 5.174, "b": 15.496, "c": 7.306}, "sites": [["Ca", "4k", 0, 0, 0.2424], ["Ca", "8n", 0, 0.3373, 0.2465], ["Pd", "2b", 0.5, 0, 0], ["Ag", "2c", 0.5, 0, 0.5], ["Ag", "4i", 0, 0.1699, 0], ["Ag", "4j", 0, 0.1682, 0.5]], "relaxed_in": "r²SCAN", "starting_structure": "a calculated one from the Alexandria database"}, "ground_state": {"method": "r²SCAN", "program": "dft", "energy_above_hull_meV_per_atom": 32, "magnetic_order": "none"}, "notes_on_the_results": {"notes": ["The free electrons' plasma energy is 5.86 eV (6.0 along a, 5.8 along b and 5.8 along c). The mean ε₁ first rises through zero at 4.03 eV, but with an ε₂ of 2.6 that is too damped to count as a plasmon. With such a loss a zero counts only if its width is under a fifth of its energy, and this one's width is 1.29 eV. The lowest zero that is sharp, or has little loss, is the plasmon at 10.29 eV.", "Up to 8 eV, the mean ε₂ of the transitions between bands has local peaks of 16 at 1.6 eV, 3.9 at 4.6 eV and 4.2 at 6.0 eV. It is already over 1 at 0.3 eV, the lowest energy that is looked at, so no onset is given. A clear window, in which it stays under 1 just above the plasmon, is looked for only where the plasmon lies under 5 eV.", "Between 0.5 and 5 eV, a small sphere of it in water absorbs with its most prominent peak at 3.48 eV, where its cross-section for each volume is 85 μm² per μm³ and ε is −1.8 + 3.2i. The sphere's plasmon needs ε₁ near −3.5 and a small ε₂.", "From 4.73 eV to 4.87 eV, ε₁ is negative for one polarisation and positive for another, and that is the widest of several such stretches. But to count as hyperbolic it has to be larger in size than ε₂ in both, and no such range is 0.05 eV wide. Within that stretch it comes nearest at 4.81 eV, where ε is −0.07 + 3.8i along a, 0.13 + 3.7i along b and −0.12 + 3.6i along c."]}, "run_times": {"this_property": ["r²SCAN single point with independent-particle optics (12 atoms, 192 k-points, 96-point k-mesh for the optics, 206 bands, k·p interpolation between the k-points): 3.2 min on 4 vCPUs (AMD EPYC)."]}}